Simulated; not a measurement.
{"formula": "CaMgRhGe2", "space_group": "I-4m2", "property": "relaxed structure and formation energy", "method": {"name": "r²SCAN", "program": "dft", "known_error": "On alloys and other crystals with few anions or none in our tests, it missed measured formation enthalpies by 0.05 eV per atom and volumes by 1.5% on average. Its competing phases and elements may have used any of our builds. Put on one zero, their energies agreed within 0.13 meV per atom in nine of ten, but about one magnetic run in fifty ended in another state."}, "notes": ["A learned potential took the relaxation's first steps, and DFT finished it. No distortion of lower symmetry was looked for, except any that an order of spins or orbitals brings, so the crystal may be unstable against one.", "The hull is built from a list of measured and predicted phases of these elements, in the same method. Most of those were relaxed by a learned potential and then loosely by DFT, which in a few left the potential's cell as it was.", "In our tests the cohesive energies of 22 transition metals missed by 0.4 eV per atom on average, and a compound carries its elements' errors in proportion.", "The states at the Fermi level are averaged over about 0.1 eV.", "The formation energy is relative to fcc Ca, hcp Mg, fcc Rh and diamond Ge.", "Our list of phases has no other structure of this formula, so none was compared."], "structure": {"cell": {"a": 4.12, "c": 11.194}, "sites": [["Ca", "2a", 0, 0, 0], ["Mg", "2c", 0, 0.5, 0.25], ["Rh", "2d", 0, 0.5, 0.75], ["Ge", "4e", 0, 0, 0.3883]], "relaxed_in": "r²SCAN", "before_relaxation": {"source": "a calculated one from the Alexandria database", "space_group": "I-4m2", "cell": {"a": 4.143, "c": 11.309}, "sites": [["Ca", "2a", 0, 0, 0], ["Mg", "2c", 0, 0.5, 0.25], ["Rh", "2d", 0, 0.5, 0.75], ["Ge", "4e", 0, 0, 0.3885]]}}, "values": {"formation_energy_eV_per_atom": -0.591, "energy_above_hull_meV_per_atom": 100, "cohesive_energy_eV_per_atom": 3.99, "band_gap_eV": 0.0, "states_at_fermi_level_per_eV_per_atom": 0.59, "unenhanced_sommerfeld_coefficient_mJ_per_K2_per_mol_of_atoms": 1.38, "density_g_per_cm3": 5.46, "volume_Å3_per_atom": 19.0, "magnetic_order": "none", "dimensions_of_bonding": 3, "is_polar": false, "nearest_neighbours_Å": {"Ge–Ge": 2.5, "Mg–Ge": 2.58, "Rh–Ge": 2.58, "Ca–Ge": 3.17}, "neighbours": {"Ca": "8 Ge at 3.17 Å, 4 Mg at 3.47 Å and 4 Rh at 3.47 Å", "Mg": "4 Ge at 2.58 Å, 4 Rh at 2.91 Å and 4 Ca at 3.47 Å", "Rh": "4 Ge at 2.58 Å, 4 Mg at 2.91 Å and 4 Ca at 3.47 Å", "Ge": "1 Ge at 2.50 Å, 2 Mg at 2.58 Å, 2 Rh at 2.58 Å and 4 Ca at 3.17 Å"}, "lowest_mixture_of_other_formulas": [{"formula": "CaRh2Ge2", "space_group": "I4/mmm", "share_of_atoms": 0.5, "formation_energy_eV_per_atom": -0.867, "structure_is_from": "the Materials Project"}, {"formula": "Mg2Ge", "space_group": "Fm-3m", "share_of_atoms": 0.2, "formation_energy_eV_per_atom": -0.351, "structure_is_from": "the Materials Project"}, {"formula": "CaMgGe", "space_group": "Pnma", "share_of_atoms": 0.2, "formation_energy_eV_per_atom": -0.661, "structure_is_from": "the Materials Project"}, {"formula": "CaGe2", "space_group": "R-3m", "share_of_atoms": 0.1, "formation_energy_eV_per_atom": -0.56, "structure_is_from": "the Materials Project"}], "energy_above_that_mixture_meV_per_atom": 100}, "notes_on_the_results": {"notes": ["No lower state came from starting with parallel or opposed spins."]}, "run_times": {"relaxation_and_ground_state": ["The learned potential PET-MAD, first guess at the structure, which DFT may not use (5 atoms): 11 s on 4 vCPUs (AMD EPYC).", "r²SCAN single point, 9 runs: from 6 s (5 atoms, 392 k-points, light settings) to 23 s (10 atoms, 200 k-points, spin-polarised, light settings) on 4 vCPUs (AMD EPYC), summing to 1.8 min.", "r²SCAN single point (10 atoms, 288 k-points, spin-polarised, light settings): 13 s on 16 vCPUs (AMD EPYC).", "r²SCAN relaxation (5 atoms, 400 k-points, 4 steps): 14 s on 4 vCPUs (AMD EPYC).", "r²SCAN single point with band energies (5 atoms, 512 k-points, bands at 187 k-points): 16 s on 4 vCPUs (AMD EPYC).", "Together these used 13 vCPU-minutes."]}}